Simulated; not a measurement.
{"formula": "Y2Pd4Zn5", "space_group": "Fmmm", "property": "electric field gradients and quadrupole couplings", "method": {"name": "r²SCAN", "program": "our DFT code", "known_error": "In our tests on 74 crystals, 83 quadrupole couplings of various elements lay typically 10% from the measured ones, and within 25% four times in five, though small ones can be far off."}, "notes": ["The gradients are for atoms at rest. Vzz is the tensor's principal value of largest size. A coupling is the size of eQVzz/h, for the isotope's tabulated quadrupole moment Q (Stone, IAEA, INDC(NDS)-0833, 2021). A site's number counts its element's sites in the structure's order.", "The gradient at Pd is what is left of large parts that cancel. In our repeats of gradients over 0.3 × 10²¹ V/m² that passed our other checks, our DFT code's and VASP's sizes differed by over a quarter at 3 of 36 sites of Pd and 12 of 55 of Pt."], "caution": "Some of these results are doubtful; see the notes after them.", "values": {"sites": {"Y": {"Vzz_1e21_V_per_m2": 12.7, "asymmetry": 0.01}, "Pd": {"Vzz_1e21_V_per_m2": -1.43, "asymmetry": 0.08, "isotope": "105Pd", "quadrupole_coupling_size_MHz": 22.8, "highest_NQR_line_MHz": 6.82}, "Zn1": {"Vzz_1e21_V_per_m2": 7.98, "asymmetry": 0.44, "Vzz_axis": "along a", "isotope": "67Zn", "quadrupole_coupling_size_MHz": 23.5, "highest_NQR_line_MHz": 6.82}, "Zn2": {"Vzz_1e21_V_per_m2": 7.37, "asymmetry": 0.39, "Vzz_axis": "at 59° to its shortest bond (to Zn)", "isotope": "67Zn", "quadrupole_coupling_size_MHz": 21.7, "highest_NQR_line_MHz": 6.34}, "Zn3": {"Vzz_1e21_V_per_m2": 5.96, "asymmetry": 0.75, "Vzz_axis": "along b", "isotope": "67Zn", "quadrupole_coupling_size_MHz": 17.6, "highest_NQR_line_MHz": 4.85}}}, "structure": {"cell": {"a": 5.225, "b": 9.024, "c": 16.61}, "sites": [["Y", "8i", 0, 0, 0.3562], ["Pd", "16m", 0, 0.162, 0.1274], ["Zn", "4a", 0, 0, 0], ["Zn", "8e", 0.25, 0.25, 0], ["Zn", "8f", 0.25, 0.25, 0.25]], "relaxed_in": "r²SCAN", "starting_structure": "a calculated one from the Alexandria database"}, "ground_state": {"method": "r²SCAN", "program": "our DFT code", "energy_above_hull_meV_per_atom": 54, "magnetic_order": "none"}, "notes_on_the_results": {"notes": ["At Y and Pd, a coarser mesh of k-points may change the gradient by up to a quarter, or by 0.04 × 10²¹ V/m² where it is small."]}, "run_times": {"this_property": ["Our DFT code, r²SCAN single point with electric field gradients (11 atoms, 1,029 k-points): 13 s on 16 vCPUs (AMD EPYC).", "Our DFT code, r²SCAN single point with electric field gradients (11 atoms, 448 k-points): 68 s on 4 vCPUs (Intel Xeon).", "Together these used 8.0 vCPU-minutes."]}}